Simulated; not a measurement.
{"formula": "Ba2AgMoO6", "space_group": "C2/m", "property": "surface energy and work function", "of": {"face": "(0 0 1)", "termination": "half a plane of Ag, with O at 1.05 Å beneath it as cut"}, "method": {"name": "r²SCAN on a slab", "program": "dft", "known_error": "In our r²SCAN tests on four faces of Fe and Ni, work functions were 0.25 to 1.0 eV too low, and Fe's mean surface energy matched measurement; other magnets' are untested."}, "notes": ["The slab was started in the crystal's magnetic order, and no other was tried at the face.", "The surface stress is rough: in our test on one face of a metal, it went from 0.8 to 1.9 N/m with the mesh and the thickness.", "The moments are sizes, for each element's outermost atoms, however deep those lie. Each is within a sphere whose radius is about 0.4 of its atom's shortest bond, so a change in that bond at the face changes the value by that alone.", "The cut leaves half of one plane on each side, and a face that ends in a whole plane can have very different values.", "The cut breaks 20.1 Ba–O (2.75 to 3.07 Å) and 10.0 Ag–O (2.11 to 2.35 Å) bonds per nm², for the two new faces together.", "The slab is bare and stoichiometric. A learned potential (PET-OMat) chose its cut and starting positions, from which r²SCAN relaxed it, with its middle held. A reconstruction may have been missed, and no other thickness was tried.", "The remaining notes are on the crystal's structure and ground state.", "r²SCAN can choose the wrong magnetic order, or give one to a crystal that really has none."], "caution": "Some of these results are doubtful; see the notes after them.", "structure": {"cell": {"a": 10.015, "b": 5.966, "c": 6.039, "beta": 126.84}, "sites": [["Ag", "2a", 0, 0, 0], ["Ba", "4i", 0.2503, 0, 0.7514], ["Mo", "2d", 0, 0.5, 0.5], ["O", "4i", 0.2613, 0, 0.2173], ["O", "8j", 0.0226, 0.2743, 0.3005]], "relaxed_in": "r²SCAN", "starting_structure": "a calculated one from the Alexandria database", "slab": {"atoms": 60, "thickness_A": 14.5, "surface_cell": {"a": 5.97, "b": 10.02, "gamma": 90.0}}}, "values": {"surface_energy_J_per_m2": 0.69, "work_function_eV": null, "tensile_surface_stress_averaged_over_directions_N_per_m": 0.3, "outer_atoms_move_out_from_slab_middle_A": {"Ag": -0.1}, "moment_within_spheres_of_topmost_atoms_μB": {"Ag": 0.01}, "their_moment_within_spheres_in_the_crystal_μB": {"Ag": 0.35}}, "ground_state": {"method": "r²SCAN", "program": "dft", "energy_above_hull_meV_per_atom": 66, "magnetic_order": "antiferromagnetic"}, "notes_on_the_results": {"notes": ["The crystal has next to no gap, but the slab has one of 0.23 eV, and its Fermi level is taken at the middle of that. So its levels are unreliable, and aren't given as values.", "Relaxed in a learned potential, the crystal itself gains a little by distorting, which may have lowered this surface energy by up to 0.03 J/m².", "Another cut of this face gives 0.68 J/m², as the mean of its two sides.", "The remaining notes are on the crystal's structure and ground state.", "Against the structure on which the magnetic orders were first compared, the lowest one's relaxation strains the crystal by up to 1.7% and shifts atoms by up to 0.04 Å.", "Without a U, the gap in r²SCAN of a compound with moments on an open d shell can be several times too narrow."]}, "run_times": {"this_property": ["The learned potential PET-OMat, first guess at the structure, which DFT may not use (20 atoms): 8 s on 4 vCPUs (Intel Xeon).", "The learned potential PET-OMat, screening and relaxations of candidate slabs, 4 runs: from 1.8 min (at most 96 atoms, 1 face) to 8.5 min (at most 200 atoms, 2 faces) on 16 vCPUs, summing to 18 min.", "r²SCAN relaxation in a fixed cell, 6 runs (spin-polarised, cell with vacuum): from 3.1 min (60 atoms, 28 k-points, 8 steps) to 17 min (60 atoms, 28 k-points, 16 steps) on 16 vCPUs, summing to 53 min.", "r²SCAN single point, 10 runs (spin-polarised): from 43 s (20 atoms, 700 k-points) to 10 min (60 atoms, 60 k-points, cell with vacuum) on 16 vCPUs, summing to 60 min.", "r²SCAN single point with band energies, 6 runs (spin-polarised, cell with vacuum): from 3.5 min (40 atoms, 100 k-points, bands at 24 k-points) to 26 min (80 atoms, 60 k-points, bands at 22 k-points) on 16 vCPUs, summing to 70 min.", "Together these used 54 vCPU-hours.", "These runs were for 6 cuts of its faces together."]}}